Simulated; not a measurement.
{"formula": "PtZn2Ga", "space_group": "P6_3/mmc", "property": "optical response and colour of a metal", "method": {"name": "r²SCAN", "program": "dft", "known_error": "In our tests on 21 metals, its reflectance near 633 nm missed the measured one by 4 percentage points in the median, but by 19 to 28 in copper, TiN and AuAl₂, and in an earlier test by 38 in VN."}, "notes": ["The spectrum is that of independent particles, without local fields or spin–orbit coupling. The free electrons' damping isn't calculated, but taken as 0.1 eV. The transitions between bands are smeared by 0.1 eV, and their lifetimes, which would smooth peaks and dips, are left out.", "A reflectance is a flat surface's at normal incidence, and the colour is that of its mirror reflection in daylight. They and ε are means over polarisations. The film is free-standing and has that mean ε, and the sunlight is AM1.5G. The sphere is far smaller than the wavelength, and a value for a range is a mean over photon energy. The dip is the lowest clear local minimum from 390 to 750 nm, and its place is only rough.", "The lowest plasmon is taken as the first energy at which ε₁ rises through zero with an ε₂ under 2, or under 5 if that zero is sharp. The strongest peak of energy loss can lie far higher. Over 8 eV ε₁ often grazes zero, so the plasmon can be many eV wide, and another zero could have counted. Its energy hasn't been tested against measurement."], "structure": {"cell": {"a": 4.242, "c": 8.019}, "sites": [["Pt", "2c", "1/3", "2/3", 0.25], ["Zn", "4f", "1/3", "2/3", 0.5755], ["Ga", "2b", 0, 0, 0.25]], "relaxed_in": "r²SCAN", "starting_structure": "a calculated one from the Alexandria database"}, "values": {"unscreened_plasma_energy_of_free_electrons_eV": 6.35, "least_unscreened_plasma_energy_over_polarisations_eV": 4.18, "polarisation_of_plasmon_and_onset": "across c", "lowest_plasmon_eV": 15.26, "interband_onset_eV": null, "reflectance_percent": {"450 nm": 53, "550 nm": 48, "633 nm": 51, "650 nm": 50}, "permittivity_at_633_nm": {"ε1": 5.1, "ε2": 15}, "dip_in_reflectance": {"wavelength_nm": 710, "reflectance_percent": 47}, "interband_ε2": {"0.5 eV": 32, "0.75 eV": 19, "1 eV": 11, "1.25 eV": 5.9, "1.5 eV": 7.0, "2 eV": 15, "3 eV": 18, "5 eV": 6.0}, "colour_CIELAB": {"L*": 75, "a*": 3, "b*": -5, "C*": 5}, "sunlight_absorbed_by_an_opaque_piece_percent": 41, "daylight_through_a_10_nm_film_percent": 27, "width_of_hyperbolic_range_eV": 0.18, "absorption_of_a_small_sphere_in_water_um2_per_um3": {"400 to 700 nm": 13, "700 to 1350 nm": 7.2}, "mean_interband_ε2_from_800_to_2500_nm": 14}, "ground_state": {"method": "r²SCAN", "program": "dft", "energy_above_hull_meV_per_atom": 2, "magnetic_order": "none"}, "notes_on_the_results": {"notes": ["The free electrons' plasma energy is 6.35 eV (7.2 across c and 4.2 along c). The plasmon is given for light polarised across c, where the crystal conducts best. That polarisation's ε₁ first rises through zero at 2.15 eV, but with an ε₂ of 15 that is too damped to count as a plasmon. The lowest zero that is sharp, or has little loss, is the plasmon at 15.26 eV. By axis, the lowest plasmons are: none under 8 eV (a zero at 2.15 eV is too damped) across c and 1.20 eV along c.", "Up to 8 eV, the mean ε₂ of the transitions between bands has local peaks of 20 at 2.8 eV and 7.0 at 6.6 eV. For light polarised across c, the ε₂ of the transitions between bands is already over 1 at 0.3 eV, the lowest energy that is looked at, so no onset is given. A clear window, in which it stays under 1 just above the plasmon, is looked for only where the plasmon lies under 5 eV.", "At 633 nm, by axis, ε is −2.6 + 16i across c and 21 + 13i along c. Depending on the polarisation, it reflects 54% across c and 46% along c, a contrast of 8 points.", "Between 0.5 and 5 eV, a small sphere of it in water absorbs with its most prominent peak at 1.14 eV, where its cross-section for each volume is 11 μm² per μm³ and ε is −2.5 + 3.9i for the polarisation that absorbs most. By 5 eV that cross-section has risen further, to 86. The sphere's plasmon needs ε₁ near −3.5 and a small ε₂.", "From 1.27 eV to 1.45 eV the crystal is hyperbolic: ε₁ is negative for one polarisation and positive for another, and in both larger in size than ε₂. The loss matters least at 1.31 eV, where ε is −19 + 10i across c and 3.8 + 2.0i along c. Its lower end is set by the positive ε₁, and just beyond it ε is 2.0 + 2.4i along c. Its upper end is set by the negative ε₁, and just beyond it ε is −11 + 11i across c."]}, "run_times": {"this_property": ["r²SCAN single point with independent-particle optics (8 atoms, 600 k-points, 49 empty bands, k·p interpolation between the k-points): 20 min on 4 vCPUs (AMD EPYC)."]}}